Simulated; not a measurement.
{"formula": "Ca2Si2O5(OH)2·H2O", "space_group": "Fdd2", "property": "refractive index and optical absorption", "method": {"name": "r²SCAN by independent particles, moved to HSE06's gap, without excitons, local fields, phonons or spin–orbit coupling", "program": "dft", "known_error": "In our tests on 54 crystals with direct gaps over 1.2 eV, it missed the refractive index measured below the gap by 3% on average, while Abbe numbers were about a quarter too high, and absorption near the edge was often only half the measured."}, "notes": ["The onsets share the error of HSE06's gap. In our tests on 19 crystals other than halides to which it gave over 6 eV, HSE06 missed the measured gap, mostly an edge of absorption, by 0.65 eV on average, and was usually too narrow.", "The remaining notes are on the crystal's structure and ground state.", "The gap in r²SCAN is typically 20 to 30% too narrow, by our tests."], "values": {"refractive_index_at_long_wavelengths": 1.61, "electronic_permittivity": 2.61, "refractive_index_at_589_nm": 1.63, "refractive_index_at_589_nm_by_polarisation": {"along a": 1.62, "along b": 1.63, "along c": 1.63}, "birefringence_at_long_wavelengths": 0.01, "birefringence_at_589_nm": 0.011, "abbe_number": 73, "onset_of_direct_absorption_at_1_per_μm_eV": 7.46, "onset_above_band_gap_eV": 0.39, "onset_of_direct_absorption_at_10_per_μm_eV": 8.47, "direct_absorption_at_589_nm_per_μm": 0, "efficiency_of_an_ideal_solar_cell_0.5_μm_thick_by_direct_absorption_percent": 0.0}, "measured": ["Measured: refractive index 1.61 (suolunite, at 589 nm, least principal value).", "Measured: refractive index 1.62 (suolunite, at 589 nm, middle principal value).", "Measured: refractive index 1.623 (suolunite, at 589 nm, greatest principal value)."], "structure": {"cell": {"a": 11.066, "b": 19.787, "c": 5.991}, "sites": [["Ca", "16b", 0.0895, 0.1743, 0], ["H", "16b", -0.0021, 0.1826, 0.4824], ["H", "16b", 0.047, 0.0294, 0.075], ["Si", "16b", 0.09, 0.0662, 0.4975], ["O", "8a", 0, 0, 0.4988], ["O", "8a", 0, 0, 0.9733], ["O", "16b", 0.0331, 0.124, 0.653], ["O", "16b", 0.0334, 0.2859, 0.8621], ["O", "16b", 0.1217, 0.0877, 0.2476]], "relaxed_in": "r²SCAN", "starting_structure": "a measured one from the Crystallography Open Database"}, "ground_state": {"method": "r²SCAN", "program": "dft", "energy_above_hull_meV_per_atom": 0, "magnetic_order": "none"}, "notes_on_the_results": {"notes": ["Every transition is moved up by 1.10 eV, which makes the least direct gap 7.07 eV, as in HSE06. That is also its band gap.", "The transition across r²SCAN's least direct gap, at Γ, is forbidden or nearly so: its Kane energy 2|p|²/m is under 0.01 eV. The first transition at that point whose mean Kane energy is 1 eV or more lies 0.40 eV higher.", "Direct absorption that is under 1 per μm, but can still matter in a thick piece, begins at the least direct gap of 7.07 eV.", "Some polarisation reaches 1 per μm at 7.36 eV, and at 7.78 eV all of them do, a spread of 0.42 eV. By axis, it is first reached at 7.45 eV along a, 7.78 eV along b and 7.36 eV along c.", "Up to 14 eV, the mean ε₂, smoothed, has a peak of 3.4 at 10.1 eV."]}, "run_times": {"this_property": ["HSE06 single point (32 atoms, 24 k-points): 21 s on 16 vCPUs (AMD EPYC).", "r²SCAN single point with independent-particle optics, 2 runs (32 atoms, 75 k-points): 49 s (1 k-point for the optics, 77 empty bands) and 19 min (104 empty bands) on 4 vCPUs (AMD EPYC).", "Together these used 86 vCPU-minutes."]}}